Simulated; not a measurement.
{"formula": "C11H15CuN3O5", "space_group": "P-1", "property": "orbital make-up of the electronic states", "method": {"name": "r²SCAN+rVV10, with Löwdin's projections of the states", "program": "our DFT code", "known_error": "In our tests on 61 crystals, our DFT code and VASP agreed within 0.05 eV on a centre and 1 point on a share nine times in ten, but another choice of orbitals often changes a share by 10 to 60% of itself, and typically moves a centre by 0.1 eV, or by 0.3 for an early metal's d and 0.7 for a metal's p."}, "notes": ["Our DFT code projects the states on free atoms' orbitals, made orthogonal by Löwdin's method, and our own script averages over energy, so counts and shares are approximate.", "A shell's centre is the mean energy of the middle 80% of its filled states, over all its element's atoms, and its marks are the means around their 10% and 90% points. Its count includes its share of the bonds, so a formally empty shell has one too.", "Energies are from the valence-band top, and states are counted down to −12 eV. A shell may have gaps between its marks, so its centre is a mean and needn't be a level. Weight in a distant band can pull a mark far out, and the centre too.", "The shares of the highest filled and the lowest empty state are means over any states that are degenerate with them. Those within 0.3 eV can differ, since a flatter band nearby can outweigh that state.", "The rest of the states lies in shells that aren't named, such as most elements' outer s, or in no orbital, as between the atoms. Most metals' empty p shells aren't projected on, so their neighbours' counts and shares take in part of that weight.", "The remaining notes are on the crystal's structure and ground state.", "r²SCAN binds monovalent Cu in oxides too weakly against divalent Cu and the metal, by about 0.1 eV for each Cu atom in our test against measurement. So it makes Cu₂O unstable against CuO and Cu, though the real one is stable.", "Without a U, the gap in r²SCAN+rVV10 of a compound with moments on an open d shell can be several times too narrow.", "r²SCAN+rVV10 can choose the wrong magnetic order, or give one to a crystal that really has none."], "caution": "Some of these results are doubtful; see the notes after them.", "structure": {"cell": {"a": 7.34, "b": 8.38, "c": 10.66, "alpha": 91.72, "beta": 99.55, "gamma": 105.69}, "sites": [["N", "2i", 0.1473, 0.0433, 0.3749], ["N", "2i", 0.1818, 0.3025, 0.2979], ["N", "2i", 0.3135, 0.5724, 0.8421], ["H", "2i", 0.0444, 0.1687, 0.05], ["H", "2i", 0.07, 0.8797, 0.0909], ["H", "2i", 0.094, 0.9185, 0.3536], ["H", "2i", 0.1374, 0.095, 0.4597], ["H", "2i", 0.1827, 0.3479, 0.3875], ["H", "2i", 0.1807, 0.3745, 0.2227], ["H", "2i", 0.1696, 0.6996, 0.6156], ["H", "2i", 0.239, 0.9437, 0.7497], ["H", "2i", 0.2785, 0.6593, 0.3087], ["H", "2i", 0.2951, 0.0499, 0.9752], ["H", "2i", 0.315, 0.6259, 0.5245], ["H", "2i", 0.4249, 0.7794, 0.6516], ["H", "2i", 0.4523, 0.4988, 0.7044], ["H", "2i", 0.4584, 0.0906, 0.6075], ["H", "2i", 0.4448, 0.2292, 0.142], ["Cu", "2i", 0.1327, 0.4116, 0.9145], ["C", "2i", 0.1574, 0.3711, 0.6622], ["C", "2i", 0.1533, 0.1382, 0.2753], ["C", "2i", 0.3177, 0.5302, 0.7083], ["C", "2i", 0.3054, 0.6683, 0.6203], ["C", "2i", 0.3443, 0.6539, 0.1205], ["C", "2i", 0.3547, 0.0541, 0.7856], ["C", "2i", 0.376, 0.7208, 0.2479], ["C", "2i", 0.3848, 0.1145, 0.911], ["C", "2i", 0.4463, 0.6946, 0.9064], ["C", "2i", 0.4663, 0.7416, 0.0391], ["C", "2i", 0.4775, 0.1373, 0.7064], ["O", "2i", 0.0243, 0.787, 0.0237], ["O", "2i", 0.0526, 0.3051, 0.7422], ["O", "2i", 0.1346, 0.3104, 0.5514], ["O", "2i", 0.1386, 0.0759, 0.1634], ["O", "2i", 0.2062, 0.5154, 0.0844]], "relaxed_in": "r²SCAN+rVV10", "starting_structure": "a measured one from the Crystallography Open Database"}, "values": {"filled_shells": {"N 2p": {"electrons_per_atom": 4.0, "centre_eV": -5.51, "lower_mark_eV": -9.8, "upper_mark_eV": -1.4}, "H 1s": {"electrons_per_atom": 0.6, "centre_eV": -6.52, "lower_mark_eV": -10.0, "upper_mark_eV": -3.5}, "Cu 3d": {"electrons_per_atom": 9.2, "centre_eV": -2.31, "lower_mark_eV": -4.7, "upper_mark_eV": -1.0}, "C 2p": {"electrons_per_atom": 2.6, "centre_eV": -5.4, "lower_mark_eV": -9.4, "upper_mark_eV": -1.6}, "O 2p": {"electrons_per_atom": 4.8, "centre_eV": -4.23, "lower_mark_eV": -8.3, "upper_mark_eV": -1.4}}, "shares_within_0.3_eV_of_the_valence_band_top_percent": {"C 2p": 36, "O 2p": 31, "Cu 3d": 18, "N 2p": 9, "H 1s": 2, "the rest": 4}, "shares_within_0.3_eV_of_the_conduction_band_bottom_percent": {"Cu 3d": 59, "O 2p": 22, "N 2p": 8, "C 2p": 3, "H 1s": 2, "the rest": 7}, "shares_of_the_highest_filled_state_percent": {"C 2p": 53, "O 2p": 28, "Cu 3d": 11, "N 2p": 6, "H 1s": 1, "the rest": 2}, "shares_of_the_lowest_empty_state_percent": {"Cu 3d": 59, "O 2p": 21, "N 2p": 8, "C 2p": 3, "H 1s": 2, "the rest": 8}, "other_spins_edge_below_the_valence_band_top_eV": 0.0, "other_spins_edge_above_the_conduction_band_bottom_eV": 0.76, "top_and_bottom_have_opposite_spins": false}, "ground_state": {"method": "r²SCAN+rVV10", "program": "our DFT code", "energy_above_hull_meV_per_atom": 148, "magnetic_order": "ferromagnetic", "kind_of_order_is_decided_in_this_method": false}, "notes_on_the_results": {"notes": ["What a shell has below the lowest energy that is counted, as in the 2s bands of N, O and F, is left out, so its count can be short. That limit may run through a band here, so the marks and centres of H 1s may depend on it.", "The remaining notes are on the crystal's structure and ground state.", "Its volume ends 6% smaller than in the measured structure from which it began. The calculation leaves out thermal and zero-point expansion.", "The magnetic order is undecided, since the lowest states are too close to rank with confidence."]}, "run_times": {"this_property": ["Our DFT code, r²SCAN+rVV10 single point with density of states (70 atoms, 36 k-points, 336-point k-mesh for the density of states, spin-polarised): 4.8 min on 16 vCPUs (AMD EPYC)."]}}